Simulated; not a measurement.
{"formula": "La2MgTiO6", "space_group": "P2_1/c", "property": "relaxed structure and ground state", "method": {"name": "LDA", "program": "dft", "in_general": "The crystal is relaxed with density functional theory in a plane-wave PAW code, using LDA, the local density approximation, with spin. DFT starts from a learned potential's guess (PET-MAD or PET-OMat) where that lies near the starting structure, and from the starting structure too where the guess goes far. A few collinear magnetic orders are tried wherever a moment survives, and the relaxation keeps the starting symmetry unless such an order lowers it. All this is at 0 K, for perfectly ordered crystals, without zero-point energy, spin–orbit coupling, a Hubbard U or long-range dispersion forces.", "caveats": ["Its PAW files were made for PBE, and in tests two programs' LDA formation energies typically differed by 0.01 eV per atom, and by 0.02 in oxides."]}, "structure": {"cell": {"a": 5.48, "b": 5.507, "c": 9.479, "beta": 125.22}, "sites": [["La", "4e", 0.2563, 0.0341, 0.7494], ["Mg", "2a", 0, 0, 0], ["Ti", "2d", 0.5, 0, 0.5], ["O", "4e", 0.1786, 0.0173, 0.2564], ["O", "4e", 0.2624, 0.7083, 0.0407], ["O", "4e", 0.3346, 0.2198, 0.0424]], "relaxed_in": "LDA", "starting_structure": "a measured one from the Crystallography Open Database", "before_relaxation": {"space_group": "P2_1/c", "cell": {"a": 5.547, "b": 5.562, "c": 9.603, "beta": 125.24}, "sites": [["La", "4e", 0.2562, 0.0296, 0.7504], ["Mg", "2a", 0, 0, 0], ["Ti", "2d", 0.5, 0, 0.5], ["O", "4e", 0.1819, 0.0136, 0.2556], ["O", "4e", 0.2623, 0.7013, 0.0328], ["O", "4e", 0.3345, 0.2379, 0.0552]]}}, "values": {"volume_Å3_per_atom": 11.69, "density_g_per_cm3": 6.34, "formation_energy_eV_per_atom": -3.627, "band_gap_eV": 3.25, "least_direct_gap_eV": 3.25, "magnetic_order": "none"}, "measured": ["Measured at an unlisted temperature: a = 5.547 Å, b = 5.562 Å, c = 9.603 Å and β = 125.24° (Lee et al., Journal of Materials Science. Letters 19, 131, 2000; COD 1521493). The relaxed volume is 3.4% smaller. In the measured cell, the relaxed fractional coordinates put every atom within 0.16 Å of its measured place."], "notes_on_the_results": {"notes": ["Relaxed La₂MgTiO₆: space group P2_1/c, 20 atoms in the primitive cell, 11.69 Å³ per atom, 6.34 g/cm³", "Neighbours: La has 10 O at 2.37 to 3.14 Å [2 more O at 3.28 to 3.29 Å]. Mg has 6 O (4 at 2.03 and 2 at 2.04 Å) [MgO₆ octahedron]. Ti has 6 O (2 at 1.93, 2 at 1.94 and 2 at 1.95 Å) [TiO₆ octahedron]. O1 has 1 Ti at 1.94 Å, 1 Mg at 2.03 Å and 4 La (2 at 2.37 to 2.51 and 2 at 3.07 to 3.14 Å). O2 has 1 Ti at 1.93 Å, 1 Mg at 2.04 Å and 3 La (1 at 2.40, 1 at 2.62 and 1 at 2.75 Å). O3 has 1 Ti at 1.95 Å, 1 Mg at 2.03 Å and 3 La (1 at 2.40, 1 at 2.62 and 1 at 2.75 Å). The shortest La–Mg distance is 3.21 Å, La–Ti 3.22 Å, La–La 3.83 Å and Mg–Ti 3.87 Å.", "Formation energy: −3.627 eV per atom, from double hcp La (space group P6_3/mmc), hcp Mg (space group P6_3/mmc), ω-Ti (space group P6/mmm; LDA puts this form 24 meV per atom lower than hcp Ti) and O₂ molecules.", "Magnetism: no moments survive from a start with parallel spins.", "Band gap (LDA): 3.25 eV, direct, at Γ."]}, "run_times": {"this_calculation": ["LDA single point, 2 runs (20 atoms): 13 s (168 k-points) and 15 s (36 k-points, spin-polarised) on 4 vCPUs (AMD EPYC).", "LDA relaxation (20 atoms, 36 k-points, 7 steps): 71 s on 4 vCPUs (Intel Xeon).", "LDA single point with band energies (20 atoms, 36 k-points, bands at 91 k-points): 5 s on 16 vCPUs (AMD EPYC).", "LDA single point with band energies (20 atoms, 36 k-points, bands at 15 k-points): 7 s on 4 vCPUs (AMD EPYC).", "Together these used 8.4 vCPU-minutes."]}}